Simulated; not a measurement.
{"title": "Diffusion of Na through HfB₂, by Hf vacancies", "series": ["Guests in HfB₂, on the Hf site", "Na in conducting borides, oxides and phosphides, on a metal's site"], "method": "Plane-wave PAW DFT in our DFT code, in a neutral periodic cell of the ideal crystal, of fixed size, at 0 K, with no zero-point energy or spin–orbit coupling. The learned potential PET-OMat-S 1.0 proposed starting structures, and gives none of the values. r²SCAN relaxed them with quicker settings: a 2×2×2 k-mesh, a smearing of 0.2 eV, coarser grids, larger cores for a host's late metals, and plane waves that fade out around 390 eV. r²SCAN's energies are single points at those structures, on a 5×5×5 mesh (interpolated from a coarser one) with that cutoff at 390 eV and a search for lower electronic and magnetic states, and are extrapolated from a smearing of 0.1 eV to none. PBEsol, RPBE and optB86b-vdW gave single points on the coarse mesh, with spin only where r²SCAN has moments and with those structures stretched to each one's own lattice, and take r²SCAN's correction for the mesh.", "search": "The potential found 6 forms and tried 28 paths between them. r²SCAN then made 7 relaxations, screened the saddles that could matter by single points, and made 3 climbing-image elastic bands, from bent starts. No saddle's vibrations were calculated. The search allows one vacancy, within 5.7 Å of the guest, and at most one host atom on a wrong site, so it leaves out clusters of vacancies. This is diffusion through the perfect lattice, while in a real film grain boundaries are often much faster.", "definitions": "The migration barrier is the highest saddle of the lowest path found on which the guest can travel without end, over the defect's lowest form. The pair has to travel as a whole, so the vacancy must also get round the guest, or leave it and come back. A binding energy is positive where the two attract. The activation energies are the highest saddle over the lone guest on its site, with and without the cost of making the vacancy, and hold at low temperature while few guests are paired. But where a vacancy costs less than the binding energy, most guests on these sites are paired in equilibrium, so the one with equilibrium vacancies counts from the pair, and equals the migration barrier. Clusters aren't allowed for. A guest that prefers another sort of site has to pay that difference too. A removed host atom goes to a reservoir at either of two limits. Each is where the host meets that pure element (hexagonal close-packed Hf; α-rhombohedral B) or, if that comes first, where the other element's vacancies cost nothing. Each method has its own limits, which are named as in r²SCAN. These are outer bounds, which ignore antisites, the host's other compounds and any that the guest would form. A relaxation volume is by how much the defect would swell the crystal at a fixed shape (which the bulk modulus also assumes), and directions are on the conventional cell's three axes.", "known_errors": "Against measurements, the main method's activation energies with equilibrium vacancies, taken at a pure element's chemical potential or midway between the two and not at these records' narrower limits, were 51% off on average (2.25 eV, and at worst 101% too high, for Mo in MoSi₂) for 10 cases in TiC, ZrC, NbC, NiAl, MoSi₂, TiSi₂, CoSi₂ and TiN, and 9 were too high. That misses our mark for the values. The other functionals erred alike. The cell's size and the search's limits explain a part. The rest, which wasn't tested, is probably that real samples are off stoichiometry, and diffuse by clusters of defects or along boundaries. So diffusion in a real film may be many decades faster. The barrier wasn't checked apart from the other terms. In tests, a final mesh 1.6 times as dense moved 9 barriers by 0.01 eV on average (0.4% of their size, and 0.03 eV at most), and 21 vacancies' formation energies by 0.03 eV on average (1.4% of their size, and 0.13 eV at most). Cells of twice the size moved 14 barriers by 0.09 eV on average (3.0% of their size, and 0.39 eV at most), and 12 vacancies' formation energies by 0.07 eV on average (2.3% of their size, and 0.29 eV at most). VASP in our DFT code's place moved 7 barriers by 0.01 eV on average (0.3% of their size, and 0.02 eV at most), and 4 vacancies' formation energies by 0.01 eV on average (0.3% of their size, and 0.02 eV at most). The search can miss a lower path or form. Of 53 routes that a test searched again, twice as hard and with other potentials, 4 ended with a saddle or a resting form over 0.1 eV lower, and 2 with one that much higher, by up to 23% of the barrier. Binding energies are less sure in proportion. The denser mesh moved 7 of them by 0.03 eV on average (9% of their size, and 0.06 eV at most), and the larger cells moved 10 by 0.04 eV (10%, and 0.14 eV at most).", "doubts": ["Some of these results are doubtful; see the notes after them."], "host": {"name": "HfB₂", "structure": "AlB₂ type", "space_group": "P6/mmm (191)", "r²SCAN lattice constants, Å": [3.137, 3.137, 3.479], "r²SCAN bulk modulus, GPa": 258, "supercell": "192 sites, at least 12.55 Å from their images", "formation energy, eV per atom": {"r²SCAN": -1.07, "PBEsol": -1.08, "RPBE": -0.98, "optB86b-vdW": -1.04}, "r²SCAN mean Bader charges, e": {"Hf": 1.7, "B": -0.85}, "r²SCAN chemical potentials, in eV from the pure elements'": {"Hf-rich": {"Hf": 0.0, "B": -1.6}, "B-rich": {"Hf": -3.21, "B": 0.0}}}, "values": {"migration barrier, eV": {"r²SCAN": 5.46, "PBEsol": 5.55, "RPBE": 5.27, "optB86b-vdW": 5.39}, "vacancy's formation energy, eV": {"against pure Hf": {"r²SCAN": 4.62, "PBEsol": 5.1, "RPBE": 4.33, "optB86b-vdW": 4.76}, "Hf-rich": {"r²SCAN": 4.62, "PBEsol": 5.1, "RPBE": 4.33, "optB86b-vdW": 4.76}, "B-rich": {"r²SCAN": 1.41, "PBEsol": 1.86, "RPBE": 1.39, "optB86b-vdW": 1.63}}, "activation energy with equilibrium vacancies, eV": {"Hf-rich": {"r²SCAN": 10.67, "PBEsol": 11.21, "RPBE": 10.08, "optB86b-vdW": 10.66}, "B-rich": {"r²SCAN": 7.46, "PBEsol": 7.97, "RPBE": 7.14, "optB86b-vdW": 7.54}}, "binding energy of the lowest pair, eV": {"r²SCAN": -0.58, "PBEsol": -0.56, "RPBE": -0.48, "optB86b-vdW": -0.51}, "activation energy at a fixed concentration of vacancies, eV": {"r²SCAN": 6.04, "PBEsol": 6.11, "RPBE": 5.75, "optB86b-vdW": 5.9}, "r²SCAN binding energy of a pair 5.43 Å apart, eV": -0.58, "the path's highest hop that moves the guest": {"in which": "the guest moves 2.98 Å", "its top over the lowest pair, eV": {"r²SCAN": 2.34, "PBEsol": 2.28, "RPBE": 2.2, "optB86b-vdW": 2.29}}, "directions": "That barrier is for travel within the (0 0 1) plane or any equivalent. A vacancy that goes further than 5.7 Å from the guest wasn't tried, and might open more directions at that barrier.", "migration barrier in all three dimensions (an upper bound), eV": {"r²SCAN": 9.03, "PBEsol": 9.1, "RPBE": 8.55, "optB86b-vdW": 8.9}, "agreement": "r²SCAN, PBEsol, RPBE and optB86b-vdW put the migration barrier from 5.27 to 5.55 eV, a spread of 5% of r²SCAN's value."}, "rates": {"about": "Each is log₁₀ of a rate in s⁻¹, as ν exp(−E/kT) with that functional's energy. ν is 3.9 THz, the frequency in a sine-shaped well of the limiting hop's r²SCAN height, length and mass. That leaves out the entropy and the number of equivalent hops, which can add two or more decades, and an error of 0.1 eV is 0.75 decades at 400 °C.", "one pair's passages over the highest saddle": {"100 °C": {"r²SCAN": -61.2, "PBEsol": -62.4, "RPBE": -58.6, "optB86b-vdW": -60.2}, "400 °C": {"r²SCAN": -28.3, "PBEsol": -29.0, "RPBE": -26.8, "optB86b-vdW": -27.8}, "800 °C": {"r²SCAN": -13.1, "PBEsol": -13.5, "RPBE": -12.1, "optB86b-vdW": -12.7}}}, "the lowest form, in r²SCAN": {"form": "The guest is on a site of Hf, 0.01 Å from its centre. Empty site: Hf (5.4 Å from the guest).", "guest's nearest atoms' distances, Å": {"B": [2.51, 2.51, 2.51, 2.51, 2.51, 2.52, 2.52, 2.52, 2.52, 2.52, 2.53, 2.53], "Hf": [3.12, 3.12, 3.13, 3.13, 3.14, 3.14]}, "guest's Bader charge, e": 0.79, "guest's Bader volume, Å³": 6.1, "guest's moment, μB": 0.0, "relaxation volume, Å³": -1.6, "atoms around the guest (x y z from it, Å)": "B 0.00 -1.80 -1.75; B -1.56 0.90 -1.75; B 0.00 -1.80 1.75; B -1.56 0.90 1.75; B 0.01 1.81 -1.74; B 1.57 -0.90 -1.74; B 0.01 1.81 1.75; B 1.57 -0.90 1.75; B 1.57 0.91 -1.75; B 1.57 0.91 1.75; B -1.57 -0.91 -1.76; B -1.57 -0.91 1.76; Hf -1.55 2.71 0.00; Hf 1.57 -2.70 0.00; Hf 3.13 0.00 0.00; Hf 1.57 2.71 0.00; Hf -3.14 -0.02 0.00; Hf -1.58 -2.71 0.00; Hf 0.01 0.00 -3.50; Hf 0.01 0.00 3.50"}, "the highest saddle, in r²SCAN": {"on a hop in which": "an atom of Hf moves 3.08 Å", "that atom's nearest atoms' distances, Å": {"B": [2.15, 2.16, 2.32, 2.32, 2.69, 2.69, 2.69, 2.69], "Na": [2.51]}, "guest's nearest atoms' distances, Å": {"B": [2.41, 2.41, 2.45, 2.45, 2.45, 2.45, 2.59, 2.59, 2.59, 2.59, 2.9, 2.9], "Hf": [2.51, 2.95, 2.95, 3.07, 3.07]}, "guest's Bader charge, e": 0.77, "guest's Bader volume, Å³": 6.0, "guest's moment, μB": 0.0, "relaxation volume, Å³": 3.4, "atoms around the guest (x y z from it, Å)": "B 1.40 0.81 -1.78; B 1.40 0.81 1.78; B 1.38 -1.00 -1.77; B -0.18 1.69 -1.77; B 1.38 -1.00 1.77; B -0.18 1.69 1.77; Hf -2.18 -1.26 0.00; B -1.76 0.75 -1.75; B -0.23 -1.90 -1.75; B -1.76 0.75 1.75; B -0.23 -1.90 1.75; B -1.74 -1.00 -2.09; B -1.74 -1.00 2.09; Hf 2.95 -0.11 0.00; Hf 1.39 2.61 0.00; Hf 1.30 -2.78 0.00; Hf -1.76 2.52 0.00"}, "path": {"about": "Energies here are r²SCAN's with the quicker settings, over form A, which is the lowest with the final ones. These hops can be repeated without end, and each round advances the guest by 1.57 Å along [1 0 0] on average.", "forms": {"A": {"energy, eV": 0.0, "form": "The guest is on a site of Hf, 0.01 Å from its centre. Empty site: Hf (5.4 Å from the guest)."}, "B": {"energy, eV": 0.17, "form": "The guest is on a site of Hf, 0.08 Å from its centre. Empty site: Hf (3.1 Å from the guest)."}}, "hops": [{"from": "B", "to": "B", "in which": "an atom of Hf moves 3.08 Å", "top, eV": 5.44}, {"from": "B", "to": "B", "in which": "the guest moves 2.98 Å", "top, eV": 2.31}]}, "notes_on_the_results": {"doubts": ["In r²SCAN the guest and a vacancy on the Hf sites still repel by 0.58 eV when 5.43 Å apart. If that comes from the cell's size, that site's solution, binding and activation energies are off by up to as much."]}, "run_times": ["r²SCAN relaxation of the perfect supercell, in our DFT code (192 atoms): 156 s on 16 vCPUs (AMD EPYC).", "r²SCAN single points at the full cutoff, on the fine mesh with a search for lower electronic states, and on the coarse mesh, in our DFT code, 2 runs (191 to 192 atoms): 618 to 820 s each on 32 vCPUs (AMD EPYC, Intel Xeon).", "single points in PBEsol, RPBE, optB86b-vdW, in our DFT code, 2 runs (191 to 192 atoms): 311 to 330 s each on 8 vCPUs (AMD EPYC).", "relaxations of a reference crystal or molecule in each functional, in our DFT code, 8 runs (2 to 36 atoms): 8 to 49 s each on 8 vCPUs (AMD EPYC).", "a search for forms and paths with the learned potential PET-OMat-S 1.0, which only proposes structures (191 atoms): 647 s on 8 vCPUs (AMD EPYC).", "a stretch of the search for the lowest path, which is many r²SCAN relaxations and elastic bands, in our DFT code (191 atoms): 120 s on one H100.", "r²SCAN single points at the full cutoff, on the fine mesh with a search for lower electronic states, and on the coarse mesh, in our DFT code, 5 runs (191 to 192 atoms): 44 to 53 s each on one H100.", "single points in PBEsol, RPBE, optB86b-vdW, in our DFT code, 2 runs (191 to 192 atoms): 13 to 43 s each on one H100.", "a search for single sites' forms with the learned potential PET-OMat-S 1.0, which only proposes structures, 2 runs (191 to 192 atoms): 103 to 1,089 s each on 4 vCPUs (AMD EPYC).", "r²SCAN relaxations of one site, in our DFT code, 2 runs (191 to 192 atoms): 166 to 250 s each on 8 vCPUs (AMD EPYC, Intel Xeon 6975P-C)."]}